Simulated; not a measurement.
{"formula": "CsSrCl3", "space_group": "P4/mbm", "property": "Seebeck coefficient against doping and temperature", "of": {"carriers": "electrons"}, "method": {"name": "Boltzmann equation at a constant relaxation time, on HSE06's bands with spin–orbit coupling, as our own script fitted them to its levels and r²SCAN's", "program": "The DFT code and BoltzTraP2 26.3.1", "known_error": "In our only tests with gaps over 1 eV in r²SCAN, on three oxides and TiCoSb, whose gaps reach 2.2 eV, it fell short of all 14 measured coefficients, typically by a third."}, "notes": ["BoltzTraP2 interpolated the bands from 46 k-points that symmetry leaves distinct, and misses further points near the edges by about 4 meV.", "Each mass is that of one parabolic band with as many electrons and the same conductivity or Seebeck coefficient.", "The values without an axis are for grains of all orientations side by side.", "While one sign of carrier conducts, the coefficient depends on how the relaxation time changes with energy, and not on its length. The second set of values has scattering in proportion to the density of states, which in doped crystals missed measurements by more, nearly always falling short, and sometimes had the wrong sign.", "The highest power factor is sought among the dopings of 10¹⁷ to 10²¹ per cm³ that give the coefficient the carriers' own sign, and leave the Fermi level within 0.5 eV of the gap.", "Doping only moves the Fermi level in the static crystal's bands, which is crude at 10²¹ per cm³. Phonon drag and polarons are left out, and whether the crystal can be so doped or so heated isn't calculated.", "The remaining notes are on the crystal's structure and ground state.", "The gap of a halide in r²SCAN+rVV10 is typically 25 to 35% too narrow, by our tests."], "caution": "Some of these results are doubtful; see the notes after them.", "values": {"net_doping_per_cm3": [1e+18, 1e+19, 1e+20, 1e+21], "seebeck_coefficient_microvolt_per_K": {"300 K": [-380, -191, -57, null], "600 K": [-469, -274, -107, null], "900 K": [-524, -327, -149, null]}, "seebeck_coefficient_with_scattering_by_density_of_states_microvolt_per_K": {"300 K": [-331, -150, -34, null], "600 K": [-420, -228, -71, null], "900 K": [-472, -277, -104, null]}, "seebeck_coefficient_by_axis_microvolt_per_K": {"a": {"300 K": [-380, -192, -57, null], "600 K": [-469, -275, -107, null], "900 K": [-524, -328, -149, null]}, "c": {"300 K": [-379, -191, -57, null], "600 K": [-469, -274, -107, null], "900 K": [-523, -327, -148, null]}}, "conductivity_over_relaxation_time_1e18_per_ohm_m_s": {"300 K": [0.067, 0.67, 6.3, null], "600 K": [0.065, 0.65, 6.2, null], "900 K": [0.063, 0.63, 6.1, null]}, "conductivity_over_relaxation_time_by_axis_1e18_per_ohm_m_s": {"a": {"300 K": [0.069, 0.69, 6.5, null], "600 K": [0.067, 0.67, 6.4, null], "900 K": [0.065, 0.65, 6.2, null]}, "c": {"300 K": [0.064, 0.64, 6.0, null], "600 K": [0.062, 0.62, 5.9, null], "900 K": [0.06, 0.6, 5.8, null]}}, "fermi_level_above_the_conduction_band_bottom_eV": {"300 K": [-0.05, 0.02, 0.18, null], "600 K": [-0.15, -0.02, 0.17, null], "900 K": [-0.28, -0.09, 0.15, null]}, "conductivity_mass_in_electron_masses": {"300 K": [0.42, 0.42, 0.45, null], "600 K": [0.43, 0.43, 0.45, null], "900 K": [0.45, 0.45, 0.46, null]}, "seebeck_mass_in_electron_masses": {"300 K": [0.41, 0.41, 0.42, null], "600 K": [0.41, 0.41, 0.42, null], "900 K": [0.42, 0.42, 0.43, null]}, "highest_power_factor_over_relaxation_time_1e10_W_per_m_K2_s": {"300 K": 2.7, "600 K": 7.3, "900 K": 14}, "doping_at_that_power_factor_per_cm3": {"300 K": 2e+19, "600 K": 6e+19, "900 K": 1e+20}, "seebeck_coefficient_at_that_power_factor_microvolt_per_K": {"300 K": -131, "600 K": -135, "900 K": -124}, "gap_of_these_bands_eV": 6.6}, "structure": {"cell": {"a": 7.775, "c": 5.727}, "sites": [["Cs", "2c", 0, 0.5, 0.5], ["Sr", "2a", 0, 0, 0], ["Cl", "2b", 0, 0, 0.5], ["Cl", "4g", 0.1861, 0.6861, 0]], "relaxed_in": "r²SCAN+rVV10", "starting_structure": "a calculated one from the Materials Cloud three-dimensional crystals database, as copied in the data set Massive Atomic Diversity"}, "ground_state": {"method": "r²SCAN+rVV10", "program": "dft", "energy_above_hull_meV_per_atom": 21, "magnetic_order": "none"}, "notes_on_the_results": {"notes": ["The bands are r²SCAN's, corrected by a fit to HSE06's own levels at 36 k-points. Near the edges the fit misses a point that is left out of it by about 2 meV, on average.", "The bands have a gap of 6.60 eV, against a gap of 6.01 eV in r²SCAN with spin–orbit coupling.", "Within 0.3 eV of their bottom, the conduction bands have minima at Γ (one valley).", "A null Seebeck coefficient at one doping is where the Fermi level would lie over 0.5 eV beyond the gap, which wasn't calculated."]}, "run_times": {"this_property": ["r²SCAN single point, 2 runs (10 atoms): 7 s (36 k-points) and 12 s (175 k-points) on 4 vCPUs (AMD EPYC).", "r²SCAN single point with band energies, 2 runs (10 atoms, 36 k-points): 9 s (bands at 6 k-points) and 14 s (bands at 39 k-points) on 4 vCPUs (AMD EPYC).", "r²SCAN+SOC single point with band energies, 4 runs (10 atoms, 36 k-points): from 13 s (bands at 5 k-points) to 39 s (bands at 24 k-points) on 16 vCPUs, summing to 84 s.", "Gaussian-process model of a hybrid's correction to the bands, 3 runs: 1 to 2 s each on 4 vCPUs (AMD EPYC), summing to 4 s.", "HSE06+SOC single point with band energies, 2 runs (10 atoms, 3×3×3 k-mesh, light settings): 52 s (bands at 12 k-points) and 2.9 min (bands at 18 k-points) on 16 vCPUs.", "BoltzTraP2, band interpolation and Boltzmann transport (10 atoms, 20 bands, 46 irreducible k-points): 5 s on 4 vCPUs (AMD EPYC).", "BoltzTraP2, band interpolation and search for valleys (10 atoms, 20 bands, 46 irreducible k-points): 2 s on 4 vCPUs (AMD EPYC).", "Together these used 86 vCPU-minutes."]}}